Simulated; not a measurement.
{"formula": "BaAuZn2Ga", "space_group": "I4mm", "property": "orbital make-up of the electronic states", "method": {"name": "r²SCAN, with Löwdin's projections of the states", "program": "our DFT code", "known_error": "In our tests on 61 crystals, our DFT code and VASP agreed within 0.05 eV on a centre and 1 point on a share nine times in ten, but another choice of orbitals often changes a share by 10 to 60% of itself, and typically moves a centre by 0.1 eV, or by 0.3 for an early metal's d and 0.7 for a metal's p."}, "notes": ["Our DFT code projects the states on free atoms' orbitals, made orthogonal by Löwdin's method, and our own script averages over energy, so counts and shares are approximate.", "A shell's centre is the mean energy of the middle 80% of its filled states, over all its element's atoms, and its marks are the means around their 10% and 90% points. Its count includes its share of the bonds, so a formally empty shell has one too.", "In our tests against measurement (in arXiv:1505.05245 and arXiv:2007.11150), r²SCAN put the d states of Zn and Cd 1.6 to 3.2 eV too high.", "Energies are from the Fermi level, and states are counted down to −12 eV, or −17 for Ba 5p, Zn 3d, Ga 4s and Ga 4p. A shell may have gaps between its marks, so its centre is a mean and needn't be a level. Weight in a distant band can pull a mark far out, and the centre too.", "Densities of states are of both spins, and are converged to about 5%, except beside narrow peaks and in dips. Those at the Fermi level are averaged over about 0.1 eV, so beside a steep edge they take in its tail.", "The rest of the states lies in shells that aren't named, such as most elements' outer s, or in no orbital, as between the atoms. Most metals' empty p shells aren't projected on, so their neighbours' counts and shares take in part of that weight.", "The empty d shell of Ba is projected on for the shares, and not for the counts.", "The d shell of Ba is wide enough to take in part of the neighbours' states, so its weight at the Fermi level can be too high.", "These states are calculated without spin–orbit coupling, which would split Au 5d and Ba 5p."], "values": {"filled_shells": {"Ba 5p": {"electrons_per_atom": 6.0, "centre_eV": -13.59, "lower_mark_eV": -13.7, "upper_mark_eV": -12.9}, "Au 5d": {"electrons_per_atom": 9.8, "centre_eV": -4.74, "lower_mark_eV": -5.8, "upper_mark_eV": -3.9}, "Zn 3d": {"electrons_per_atom": 10.0, "centre_eV": -7.41, "lower_mark_eV": -7.7, "upper_mark_eV": -7.1}, "Ga 4s": {"electrons_per_atom": 1.6, "centre_eV": -6.18, "lower_mark_eV": -8.4, "upper_mark_eV": -1.9}, "Ga 4p": {"electrons_per_atom": 3.3, "centre_eV": -2.24, "lower_mark_eV": -6.5, "upper_mark_eV": -0.3}}, "states_at_the_fermi_level_per_eV_per_atom": 0.52, "mean_states_per_eV_per_atom_in_ranges_from_the_fermi_level": {"−1.5 to 0 eV": 0.41, "−0.3 to 0 eV": 0.47, "0 to 0.3 eV": 0.49, "0 to 1.5 eV": 0.42}, "shares_at_the_fermi_level_percent": {"Ba 5d": 32, "Ga 4p": 30, "Au 5d": 2, "Ga 4s": 2, "Zn 3d": 1, "the rest": 34}, "states_at_the_fermi_level_per_eV_per_atom_of_its_element": {"Ba 5d": 0.83, "Au 5d": 0.058, "Zn 3d": 0.008, "Ga 4s": 0.042, "Ga 4p": 0.78}}, "structure": {"cell": {"a": 4.58, "c": 10.596}, "sites": [["Ba", "2a", 0, 0, 0], ["Au", "2a", 0, 0, 0.3758], ["Zn", "4b", 0, 0.5, 0.2442], ["Ga", "2a", 0, 0, 0.6296]], "relaxed_in": "r²SCAN", "starting_structure": "a calculated one from the Open Quantum Materials Database"}, "ground_state": {"method": "r²SCAN", "program": "our DFT code", "energy_above_hull_meV_per_atom": 37, "magnetic_order": "none"}, "notes_on_the_results": {"notes": ["Within 1.5 eV of the Fermi level the density of states, per eV and atom and averaged over about 0.1 eV, is highest (0.55) at −0.75 eV. Within 1.5 eV of the Fermi level it is lowest (0.28) at −1.45 eV."]}, "run_times": {"this_property": ["Our DFT code, r²SCAN single point with density of states, 2 runs (5 atoms, 9×9×9 k-mesh, 16×16×16 k-mesh for the density of states): 52 to 56 s each on 4 vCPUs (AMD EPYC).", "Of these, the runs added for the analysis of the shells (methods run: r²SCAN) used 3.7 vCPU-minutes.", "Of these, the runs added for the analysis of the Fermi level (methods run: r²SCAN) used 3.5 vCPU-minutes.", "A calculation may also rest on runs that weren't added for it."]}}